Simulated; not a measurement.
{"formula": "NaCaCrH6", "space_group": "F-43m", "property": "refractive index and optical absorption", "method": {"name": "r²SCAN by independent particles, moved to HSE06's gap, without excitons, local fields, phonons or spin–orbit coupling", "program": "dft", "known_error": "We have no test on magnets, and in our tests on 54 other crystals with direct gaps over 1.2 eV, it missed the refractive index measured below the gap by 3% on average."}, "notes": ["In a magnet one shift for all transitions is crude, and those within an ion's own shell, which colour many such crystals, are missing. Its magnetic order, with its orbitals, has less symmetry than the given structure, and so adds to any difference between polarisations. Domains, or warmth, would average that part out.", "HSE06 can open a false gap in a magnetic chalcogenide, pnictide or intermetallic compound of V, Cr, Fe, Co or Ni that is really a metal, or make a real gap far too wide: in one of our tests three times the measured one.", "The onsets share the error of HSE06's gap. In our tests on 44 magnetic insulators of 3d metals, HSE06 missed the measured gap, mostly an edge of absorption, by 0.7 eV on average, and was usually too wide.", "The remaining notes are on the crystal's structure and ground state.", "r²SCAN can choose the wrong magnetic order, or give one to a crystal that really has none."], "caution": "Some of these results are doubtful; see the notes after them.", "values": {"refractive_index_at_long_wavelengths": 1.84, "electronic_permittivity": 3.38, "refractive_index_at_589_nm": 1.88, "abbe_number": 28, "onset_of_direct_absorption_at_1_per_μm_eV": 5.02, "onset_above_band_gap_eV": 0.36, "onset_of_direct_absorption_at_10_per_μm_eV": 5.21, "direct_absorption_at_589_nm_per_μm": 0, "efficiency_of_an_ideal_solar_cell_0.5_μm_thick_by_direct_absorption_percent": 0.0}, "structure": {"cell": {"a": 7.234}, "sites": [["Na", "4a", 0, 0, 0], ["Ca", "4b", 0.5, 0.5, 0.5], ["Cr", "4c", 0.25, 0.25, 0.25], ["H", "24g", 0.0146, 0.25, 0.25]], "relaxed_in": "r²SCAN", "starting_structure": "a calculated one, made by putting other elements into a structure from the Materials Project or the Crystallography Open Database and relaxing it with the learned potential PET-OMat"}, "ground_state": {"method": "r²SCAN", "program": "dft", "energy_above_hull_meV_per_atom": 0, "magnetic_order": "antiferromagnetic"}, "notes_on_the_results": {"notes": ["Every transition is moved up by 1.66 eV, which makes the least direct gap 4.86 eV, as in HSE06. The band gap in HSE06 is 4.66 eV, and without phonons nothing is absorbed between the two.", "The transition across r²SCAN's least direct gap is forbidden or nearly so: its Kane energy 2|p|²/m is under 0.01 eV. The first transition at that point whose mean Kane energy is 1 eV or more lies 1.12 eV higher.", "The polarisations' onsets lie close together: their spread, from where one reaches 1 per μm to where all do, is 0.03 eV.", "Up to 12 eV, the mean ε₂, smoothed by 0.1 eV, has peaks of 0.64 at 5.2 eV, 4.5 at 5.9 eV, 7.3 at 7.8 eV and 4.3 at 8.9 eV.", "The order of its spins splits polarisations that the given structure makes alike, so the spread of the onsets is unsure, and the birefringence may owe something to that order.", "The remaining notes are on the crystal's structure and ground state.", "Without a U, the gap in r²SCAN of a compound with moments on an open d shell can be several times too narrow."]}, "run_times": {"this_property": ["HSE06 single point with band energies (36 atoms, 16 k-points, bands at 2 k-points, spin-polarised): 50 s on 16 vCPUs (Intel Xeon).", "r²SCAN single point with independent-particle optics (36 atoms, 128 k-points, 208 bands, k·p interpolation between the k-points, spin-polarised): 1.7 min on 16 vCPUs (Intel Xeon).", "r²SCAN single point with independent-particle optics (36 atoms, 128 k-points, 1 k-point for the optics, 92 empty bands, spin-polarised): 57 s on 16 vCPUs (Intel Xeon).", "Together these used 56 vCPU-minutes."]}}